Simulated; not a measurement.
{"series": "Permittivity and gap: anatase TiO₂ with n times 1 Zn for Ti and 2 interstitial H, in the lowest arrangement found, stress-free", "what_changes": "the share", "about": "These values are gathered from the members' own records, and the series may have further members that aren't given here. A pair of members is compared in the methods that have both. The methods disagree on it if two put it in opposite orders, each by more than any stated margin, and it's otherwise too close to tell if one is within that margin. Signs are counted likewise. A percentage is null where the mean size is within the margin. Agreement between methods doesn't show that they're right.", "quantities": [{"quantity": "1000 over the mean static permittivity", "methods_and_checks": [{"for": ["n = 0"], "about": "DFT in VASP at 0 K, in small ordered cells, from structures that the learned potential PET-MAD proposed. Each functional has its own relaxations. A ferroelectric cell's permittivity is that of one frozen domain. So a dopant or strain that makes it more polar can lower it here, and yet raise it at room temperature, by bringing the Curie point nearer. No such permittivity has a check against measurements. Of the checks against measurements that bear on such cells, r²SCAN+rVV10 passed 1 and missed 2, as the members' records say."}, {"for": ["n = 1 in 16 formula units, Ti₁₅ZnH₂O₃₂", "n = 1 in 8 formula units, Ti₇ZnH₂O₁₆"], "about": "DFT in VASP at 0 K, in small ordered cells, from structures that the learned potential PET-MAD proposed. Each functional has its own relaxations. A ferroelectric cell's permittivity is that of one frozen domain. So a dopant or strain that makes it more polar can lower it here, and yet raise it at room temperature, by bringing the Curie point nearer. No such permittivity has a check against measurements. Of the checks against measurements that bear on such cells, r²SCAN+rVV10 passed 1 and missed 3, as the members' records say. It missed the check of changes with doping and alloying. A doped cell is one arrangement in one shape of cell, either of which can decide the sign of a change."}], "members": [{"member": "n = 0", "r²SCAN+rVV10": 21.0, "PBEsol": 19.3, "LDA": 22.4}, {"member": "n = 1 in 16 formula units, Ti₁₅ZnH₂O₃₂", "note": "By formal charges, its ions' shifts give a polarisation in µC/cm² of 1.7 in r²SCAN+rVV10, 1.5 in PBEsol and 1.5 in the LDA.", "r²SCAN+rVV10": 20.6, "PBEsol": 19.8, "LDA": 24.7}, {"member": "n = 1 in 8 formula units, Ti₇ZnH₂O₁₆", "note": "By formal charges, its ions' shifts give a polarisation in µC/cm² of 2.6 in r²SCAN+rVV10, 2.7 in PBEsol and 3.4 in the LDA. Its own record lists a doubt.", "r²SCAN+rVV10": 18.1, "PBEsol": 18.7, "LDA": 25.7}], "agreement": {"margin": 0.4, "all methods": {"on_each_member's_sign": {"agree": 3, "disagree": 0}, "on_each_pair's_order": {"agree": 0, "disagree": 2, "too_close_to_tell": 1}}, "PBEsol against r²SCAN+rVV10": {"on_each_member's_sign": {"agree": 3, "disagree": 0}, "on_each_pair's_order": {"agree": 2, "disagree": 0, "too_close_to_tell": 1}, "mean_difference": -0.633, "mean_absolute_difference_as_percent_of_the_mean_size": 5.2, "mean_absolute_difference_in_changes_between_members_as_percent_of_their_mean_size": 79.3}, "LDA against r²SCAN+rVV10": {"on_each_member's_sign": {"agree": 3, "disagree": 0}, "on_each_pair's_order": {"agree": 0, "disagree": 2, "too_close_to_tell": 1}, "mean_difference": 4.37, "mean_absolute_difference_as_percent_of_the_mean_size": 21.9, "mean_absolute_difference_in_changes_between_members_as_percent_of_their_mean_size": 213.8}}}, {"quantity": "the permittivity between fields of ±1 MV/cm along the most polarisable axis", "methods_and_checks": [{"for": ["n = 0"], "about": "DFT in VASP at 0 K, in small ordered cells, from structures that the learned potential PET-MAD proposed. Each functional has its own relaxations. Of the checks against measurements that bear on such cells, r²SCAN+rVV10 passed none and missed 1, as the members' records say."}, {"for": ["n = 1 in 16 formula units, Ti₁₅ZnH₂O₃₂", "n = 1 in 8 formula units, Ti₇ZnH₂O₁₆"], "about": "DFT in VASP at 0 K, in small ordered cells, from structures that the learned potential PET-MAD proposed. Each functional has its own relaxations. Of the checks against measurements that bear on such cells, r²SCAN+rVV10 passed none and missed 1, as the members' records say. A doped cell is one arrangement in one shape of cell, either of which can decide the sign of a change."}], "members": [{"member": "n = 0", "r²SCAN+rVV10": 57.3, "PBEsol": 62.6, "LDA": 53.1}, {"member": "n = 1 in 16 formula units, Ti₁₅ZnH₂O₃₂", "r²SCAN+rVV10": 59.9, "PBEsol": 62.7, "LDA": 49.5}, {"member": "n = 1 in 8 formula units, Ti₇ZnH₂O₁₆", "note": "Its own record lists a doubt.", "r²SCAN+rVV10": 66.2, "PBEsol": 64.4, "LDA": 47.3}], "agreement": {"margin": 1.6, "all methods": {"on_each_member's_sign": {"agree": 3, "disagree": 0}, "on_each_pair's_order": {"agree": 0, "disagree": 3}}, "PBEsol against r²SCAN+rVV10": {"on_each_member's_sign": {"agree": 3, "disagree": 0}, "on_each_pair's_order": {"agree": 2, "disagree": 0, "too_close_to_tell": 1}, "mean_difference": 2.1, "mean_absolute_difference_as_percent_of_the_mean_size": 5.4, "mean_absolute_difference_in_changes_between_members_as_percent_of_their_mean_size": 79.8}, "LDA against r²SCAN+rVV10": {"on_each_member's_sign": {"agree": 3, "disagree": 0}, "on_each_pair's_order": {"agree": 0, "disagree": 3}, "mean_difference": -11.2, "mean_absolute_difference_as_percent_of_the_mean_size": 18.3, "mean_absolute_difference_in_changes_between_members_as_percent_of_their_mean_size": 165.2}}}, {"quantity": "the gap, in eV", "methods_and_checks": [{"for": ["n = 0"], "about": "DFT in VASP at 0 K, in small ordered cells, from structures that the learned potential PET-MAD proposed. Each functional has its own relaxations, but for the hybrids and any G₀W₀, which are on the r²SCAN+rVV10 structures. Of the checks against measurements that bear on such cells, HSE06 passed 1 and missed none, as the members' records say."}, {"for": ["n = 1 in 16 formula units, Ti₁₅ZnH₂O₃₂", "n = 1 in 8 formula units, Ti₇ZnH₂O₁₆"], "about": "DFT in VASP at 0 K, in small ordered cells, from structures that the learned potential PET-MAD proposed. Each functional has its own relaxations, but for the hybrids and any G₀W₀, which are on the r²SCAN+rVV10 structures. Of the checks against measurements that bear on such cells, HSE06 passed 1 and missed none, as the members' records say. A doped cell is one arrangement in one shape of cell, either of which can decide the sign of a change."}], "members": [{"member": "n = 0", "r²SCAN+rVV10": 2.55, "PBEsol": 2.14, "LDA": 2.11, "HSE06": 3.69, "dielectric-dependent hybrid": 3.5, "G₀W₀": 3.91}, {"member": "n = 1 in 16 formula units, Ti₁₅ZnH₂O₃₂", "r²SCAN+rVV10": 2.52, "PBEsol": 2.14, "LDA": 2.09, "HSE06": 3.67, "dielectric-dependent hybrid": 3.55}, {"member": "n = 1 in 8 formula units, Ti₇ZnH₂O₁₆", "note": "Its own record lists a doubt.", "r²SCAN+rVV10": 2.43, "PBEsol": 2.07, "LDA": 2.02, "HSE06": 3.57, "dielectric-dependent hybrid": 3.49}], "agreement": {"margin": 0.02, "all methods": {"on_each_member's_sign": {"agree": 3, "disagree": 0}, "on_each_pair's_order": {"agree": 1, "disagree": 1, "too_close_to_tell": 1}}, "PBEsol against r²SCAN+rVV10": {"on_each_member's_sign": {"agree": 3, "disagree": 0}, "on_each_pair's_order": {"agree": 2, "disagree": 0, "too_close_to_tell": 1}, "mean_difference": -0.383, "mean_absolute_difference_as_percent_of_the_mean_size": 15.3, "mean_absolute_difference_in_changes_between_members_as_percent_of_their_mean_size": 41.7}, "LDA against r²SCAN+rVV10": {"on_each_member's_sign": {"agree": 3, "disagree": 0}, "on_each_pair's_order": {"agree": 2, "disagree": 0, "too_close_to_tell": 1}, "mean_difference": -0.427, "mean_absolute_difference_as_percent_of_the_mean_size": 17.1, "mean_absolute_difference_in_changes_between_members_as_percent_of_their_mean_size": 25.0}, "HSE06 against r²SCAN+rVV10": {"on_each_member's_sign": {"agree": 3, "disagree": 0}, "on_each_pair's_order": {"agree": 2, "disagree": 0, "too_close_to_tell": 1}, "mean_difference": 1.14, "mean_absolute_difference_as_percent_of_the_mean_size": 45.7, "mean_absolute_difference_in_changes_between_members_as_percent_of_their_mean_size": 8.3}, "dielectric-dependent hybrid against r²SCAN+rVV10": {"on_each_member's_sign": {"agree": 3, "disagree": 0}, "on_each_pair's_order": {"agree": 1, "disagree": 1, "too_close_to_tell": 1}, "mean_difference": 1.01, "mean_absolute_difference_as_percent_of_the_mean_size": 40.5, "mean_absolute_difference_in_changes_between_members_as_percent_of_their_mean_size": 91.7}}}]}